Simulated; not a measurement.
{"formula": "LaNpO2I2", "space_group": "P4mm", "property": "relaxed structure and formation energy", "method": {"name": "r²SCAN+rVV10", "program": "dft", "known_error": "On compounds of Pa to Cm in our tests, with or without rVV10, it missed over 50 measured formation enthalpies by 0.07 to 0.08 eV per atom and 147 volumes by 2.2% on average."}, "notes": ["A learned potential took the relaxation's first steps, and DFT finished it. No distortion of lower symmetry was looked for, except any that an order of spins or orbitals brings, so the crystal may be unstable against one.", "The values with spin–orbit coupling rest on a further run, with no atom moved and the spins started along c. All the others leave it out. With Pa to Cm we haven't tested the coupling's effect on the formation energy against measurement, and it can differ much between functionals and between programs.", "The hull is built from a list of measured and predicted phases of these elements, in the same method. Most of those were relaxed by a learned potential and then loosely by DFT, which in a few left the potential's cell as it was.", "In our tests the cohesive energies of Th to Cm missed by up to 1 eV per atom.", "A label such as I1 counts that element's sites, in the structure's order.", "Our list of phases has no other structure of this formula, so none was compared.", "A partly filled 5f shell has several states in r²SCAN, and a calculation can end in one that is up to 0.1 eV per atom above the lowest, with another gap and another ranking of the magnetic orders.", "The moments on neptunium are the spins alone, without the orbital moment, which opposes the spin and is usually as large or larger. The real moments on neptunium, and their order, may be quite different, or they may vanish.", "Neptunium has no stable isotope, so this crystal is radioactive.", "Its gap is called direct or indirect in the zone of the magnetic cell, which is twice as large as the crystal's primitive cell and folds its bands. r²SCAN puts the filled 5f levels of neptunium too high and the empty ones too low, so the real gap may be much wider than r²SCAN's, as it was by 1.5 to 2 eV in our tests of three dioxides.", "With spin–orbit coupling a gap in r²SCAN+rVV10 is usually too narrow, so it needn't be nearer the real one than the gap without.", "r²SCAN+rVV10 can choose the wrong magnetic order, or give one to a crystal that really has none."], "values": {"formation_energy_eV_per_atom": -2.876, "energy_above_hull_meV_per_atom": 30, "cohesive_energy_eV_per_atom": 5.83, "band_gap_eV": 1.35, "gap_is_direct": false, "least_direct_gap_eV": 1.37, "density_g_per_cm3": 7.17, "volume_Å3_per_atom": 25.54, "magnetic_order": "antiferromagnetic", "kind_of_order_is_decided_in_this_method": true, "net_moment_μB_per_formula_unit": 0.0, "formation_energy_with_spin_orbit_eV_per_atom": -2.835, "band_gap_with_spin_orbit_eV": 1.21, "dimensions_of_bonding": 2, "is_polar": true, "nearest_neighbours_Å": {"Np–O": 2.37, "La–O": 2.38, "Np–I": 3.4, "La–I": 3.45}, "neighbours": {"La": "4 O at 2.38 Å and 4 I at 3.45 Å [LaO₄I₄ square antiprism; 1 more I at 4.19 Å]", "Np": "4 O at 2.37 Å and 4 I at 3.40 Å [NpO₄I₄ square antiprism]", "O": "2 Np at 2.37 Å and 2 La at 2.38 Å", "I1": "4 Np at 3.40 Å", "I2": "4 La at 3.45 Å"}, "shortest_distances_of_other_pairs_Å": {"La–Np": 3.76}, "lowest_mixture_of_other_formulas": [{"formula": "LaOI", "space_group": "P4/nmm", "share_of_atoms": 0.5, "formation_energy_eV_per_atom": -3.103, "structure_is_from": "the Materials Project"}, {"formula": "NpOI", "space_group": "P4/nmm", "share_of_atoms": 0.5, "formation_energy_eV_per_atom": -2.71, "structure_is_from": "the Materials Project"}], "energy_above_that_mixture_meV_per_atom": 30}, "structure": {"cell": {"a": 4.093, "c": 9.147}, "sites": [["La", "1a", 0, 0, 0], ["Np", "1b", 0.5, 0.5, 0.2624], ["O", "2c", 0.5, 0, 0.1325], ["I", "1a", 0, 0, 0.458], ["I", "1b", 0.5, 0.5, 0.7938]], "relaxed_in": "r²SCAN+rVV10", "before_relaxation": {"source": "a calculated one from the Open Quantum Materials Database", "space_group": "P4mm", "cell": {"a": 4.117, "c": 9.296}, "sites": [["La", "1a", 0, 0, 0], ["Np", "1b", 0.5, 0.5, 0.2586], ["O", "2c", 0.5, 0, 0.1302], ["I", "1a", 0, 0, 0.4594], ["I", "1b", 0.5, 0.5, 0.7982]]}}, "notes_on_the_results": {"notes": ["Through its 4 O and 4 I, La shares faces with 4 La, edges with 4 Np, and corners with 4 La. Through its 4 O and 4 I, Np shares faces with 4 Np, edges with 4 La, and corners with 4 Np.", "The strongest bonds, judged by their lengths, form layers, and the shortest contact between those is I–I at 4.22 Å.", "The formation energy is relative to double hcp La, α-Np, O₂ molecules and solid I₂."]}, "run_times": {"relaxation_and_ground_state": ["The learned potential PET-OMat, first guess at the structure, which DFT may not use (6 atoms): 6 s on 4 vCPUs (AMD EPYC).", "r²SCAN+rVV10 single point, 20 runs (spin-polarised): from 33 s (6 atoms, 72 k-points, light settings) to 3.4 min (12 atoms, 36 k-points, light settings) on 4 vCPUs (Intel Xeon), summing to 30 min.", "r²SCAN+rVV10 single point (12 atoms, 144 k-points, spin-polarised): 47 s on 16 vCPUs (Intel Xeon).", "r²SCAN+rVV10 relaxation, 5 runs (spin-polarised): from 64 s (6 atoms, 576 k-points, 2 steps) to 3.3 min (6 atoms, 256 k-points, 11 steps) on 16 vCPUs (Intel Xeon), summing to 9.9 min.", "r²SCAN+rVV10 single point with band energies, 2 runs (12 atoms, 144 k-points, spin-polarised): 95 s (bands at 31 k-points) and 1.7 min (bands at 60 k-points) on 16 vCPUs (Intel Xeon).", "r²SCAN+rVV10 single point with band energies (12 atoms, 32 k-points, bands at 11 k-points, spin-polarised): 2.1 min on 4 vCPUs (Intel Xeon).", "r²SCAN+rVV10+SOC single point with band energies, 2 runs (12 atoms, 32 k-points): 2.4 min (bands at 11 k-points) and 11 min (with a search for the band edges over many further k-points) on 16 vCPUs (Intel Xeon).", "Together these used 9.5 vCPU-hours."]}}